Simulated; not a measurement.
{"material": "amorphous SiO₂/largely crystalline HfO₂ with an oxide layer of 50% Be and 50% Mg, at 10.9×10¹⁴ cations/cm²", "family": "thinner and thicker dipole layers between amorphous silica and largely crystalline hafnia", "design": {"dopant": "Be", "codopant": "Mg", "share": 50, "cations": 12}, "added_cations_1e14_per_cm2": {"Be": 5.44, "Mg": 5.44}, "method": "Learned potentials made this structure. NEP89 quenched the two films, and PET-MAD relaxed them, and then, with every mass set to 25 u, melted the middle of the stack at 5000 K, held it at 3200 K for 4.5 ps, cooled it to 1400 K in 9 ps and then to 100 K, and relaxed it. r²SCAN at 500 eV (PAW, Γ point, dipole correction) then relaxed it for up to 12 steps, towards 0.12 eV/Å. Atoms tagged 0 stayed where the potentials put them, and those tagged 2 moved as one body. The undoped stacks' and crystalline oxides' values were calculated beforehand in the DFT code, with the same PAW files. A threshold shift is the vacuum step of a blank, which is the same stack with a layer of HfO₂, less this stack's. The blank's layer has as many cations as this one. What HSE06 adds to the blank is taken from a blank with eight. No cell was tested for whether bonds still join the silica to the hafnia.", "check_against_measurements": "At this dose the method failed its check. With La, Al and Y, mean shifts from the blank were 0.37 V off, where predicting no shift gives 0.29, though the three came out in the measured order. From the stack with no layer, which wasn't the check's zero, they were 0.20 V off. The measured values were interpolated or scaled from other doses, and the other elements and quantities are unchecked at this one. No measured shift was compared for Be. Measured with Mg alone, in other stacks: −0.2 V (Ritzenthaler et al., ICICDT 2015) and −0.5 V (Sato et al., VLSI Symposium 2008), both at unknown doses.", "limits": "There is no silicon channel, gate metal or fixed charge, and the layer was put at the interface by hand. The potentials have no explicit long-range electrostatics. PET-MAD's energies favour large dipoles more than r²SCAN's do, so it probably exaggerates differences between layers. The slab's free faces can set its gap. The melt's height is fixed by an assumed volume for each oxide, which the added thickness mostly repeats.", "note": "This is one small glass. Its step scatters from glass to glass by 0.6 to 1.2 V, depending on the layer, so only the mean of many is a prediction. A state's shares are as the DFT code divides it among the atoms, and another division would give other shares.", "zero_of_the_shifts": "The blank only adds HfO₂ to HfO₂, which should shift nothing, yet its vacuum step lies 0.41 ± 0.05 V from that of the stack with no layer, for an unknown cause. So the zero of these shifts is unsure by about that much, and those from the blank were mostly more negative than the measured ones. This layer's mean shift is negative from the blank and positive from the stack with no layer, so the calculation doesn't show which way it moves a threshold.", "threshold_shift_of_all_cells_V": {"mean": -0.399, "standard_error": 0.084, "cells": 128, "mean_from_the_stack_with_no_layer": 0.011}, "r2SCAN": {"vacuum_step_hafnia_less_silica_eV": -1.132, "slab_gap_eV": 4.456, "highest_filled_state_shares": {"O": 0.95, "Si": 0.0, "Hf": 0.05, "Be": 0.0, "Mg": 0.0}, "lowest_empty_state_shares": {"O": 0.58, "Si": 0.05, "Hf": 0.19, "Be": 0.06, "Mg": 0.11}, "threshold_shift_V": -0.759, "largest_force_left_eV_per_angstrom": 0.078, "dopants": {"Be": {"effective_coordination_number": 3.1, "oxygen_bond_angstrom": 1.556, "share_of_its_oxygens_on_Si": 0.47, "share_of_its_oxygens_on_Hf": 0.53}, "Mg": {"effective_coordination_number": 4.09, "oxygen_bond_angstrom": 2.008, "share_of_its_oxygens_on_Si": 0.61, "share_of_its_oxygens_on_Hf": 0.39}}, "Si_O_Si_bridges": 40, "oxygens_on_one_Si": 16, "O_O_bonds": 0}, "structure_from_the_learned_potentials": {"cell_angstrom": [10.5, 10.5, 28.0], "elements": "O Si O O O O O O Si Si O O O Si O O O Si O O Si O O O Si Si O Si Si Si Si O O O O O O Si Si O Si O Si O O O O O Si Si O O O Si O O O Si O O Si O Si O O Si Si O O O O O Hf O O O Hf O O O O O O O O O Hf O Hf O O O O O O O Hf O O O O O Hf O Hf O O O Hf O Hf Hf Hf O O O Hf O Hf Hf O O O Hf Hf O Hf O Hf O O Hf O O O Hf O Hf Hf Hf O Hf O O O Be Be Mg O Be Mg O O O Be Mg Be O O O Mg Be Mg Mg O O O O", "tags": "110000110001111101010001101100011000100010010101110001001001010101101000212111222211222212122122111221111212222212121111211221222122111112122111111111111111111111111111", "positions_angstrom": [[0.967, 2.981, 15.605], [0.882, 1.007, 9.192], [7.84, 9.416, 5.568], [8.157, 5.403, 7.357], [1.144, 0.239, 5.814], [3.814, 4.537, 5.555], [6.731, 9.022, 10.514], [6.654, 0.866, 9.617], [5.002, 1.686, 6.09], [2.759, 5.348, 6.517], [5.724, 2.92, 5.344], [4.831, 1.463, 12.66], [4.364, 9.744, 9.838], [2.9, 9.284, 10.455], [6.402, 6.355, 12.102], [2.325, 7.857, 10.145], [7.448, 3.324, 8.865], [10.01, 5.162, 11.115], [1.737, 1.59, 7.936], [3.122, 9.148, 12.211], [8.158, 5.497, 5.729], [0.932, 2.723, 5.616], [3.029, 6.828, 5.936], [9.233, 5.031, 9.72], [9.981, 8.225, 11.588], [9.995, 9.21, 8.62], [9.772, 8.787, 10.123], [10.259, 4.088, 15.569], [6.322, 9.556, 6.134], [4.019, 7.942, 6.552], [8.679, 4.283, 8.407], [5.426, 5.469, 9.807], [10.467, 6.711, 11.392], [1.177, 5.092, 6.416], [6.14, 9.698, 7.751], [0.122, 8.522, 5.571], [0.494, 9.145, 12.477], [4.744, 5.787, 8.414], [5.435, 4.437, 5.798], [9.903, 0.354, 8.669], [5.282, 5.444, 11.436], [5.652, 0.36, 5.473], [0.051, 3.935, 6.194], [9.064, 4.757, 12.38], [9.838, 3.474, 7.589], [4.904, 2.618, 10.066], [8.956, 8.503, 7.607], [1.846, 10.485, 10.068], [1.9, 8.633, 13.254], [6.143, 2.288, 9.033], [4.578, 7.365, 7.988], [5.369, 8.294, 5.72], [9.338, 4.465, 5.24], [7.388, 9.347, 12.007], [8.583, 6.984, 5.329], [2.973, 9.179, 6.461], [0.42, 2.035, 10.35], [1.333, 9.26, 6.418], [5.412, 1.902, 7.635], [2.774, 2.799, 11.842], [9.041, 8.372, 5.985], [8.288, 0.151, 12.098], [1.845, 1.586, 6.317], [3.903, 6.189, 11.75], [5.596, 4.886, 7.361], [4.403, 2.654, 11.64], [5.942, 9.916, 9.384], [3.397, 1.702, 5.907], [0.227, 2.632, 12.794], [3.217, 5.222, 8.1], [0.969, 8.95, 7.975], [6.674, 5.241, 5.1], [6.543, 7.952, 22.474], [4.201, 2.762, 19.291], [10.499, 6.213, 22.847], [7.745, 7.41, 14.848], [5.862, 8.322, 15.145], [6.591, 9.927, 18.806], [2.441, 9.709, 22.894], [5.246, 9.701, 22.844], [2.759, 4.454, 21.07], [0.04, 4.465, 20.884], [4.101, 9.7, 19.233], [5.253, 3.976, 12.116], [2.441, 6.204, 22.888], [8.015, 0.955, 21.083], [6.541, 0.952, 22.47], [7.687, 9.706, 22.9], [7.626, 2.821, 16.504], [0.046, 0.956, 20.887], [4.186, 8.122, 17.021], [10.491, 2.716, 22.838], [2.765, 0.954, 21.079], [1.194, 5.981, 18.555], [5.296, 7.946, 20.886], [8.018, 7.959, 21.09], [10.255, 1.111, 18.483], [4.947, 6.746, 14.445], [6.41, 1.836, 15.374], [5.289, 4.451, 20.878], [2.435, 2.708, 22.889], [3.807, 4.55, 17.364], [5.563, 8.218, 18.69], [6.524, 2.689, 18.249], [4.527, 4.987, 15.431], [0.048, 7.97, 20.894], [1.652, 8.35, 17.612], [8.012, 4.46, 21.077], [3.879, 6.203, 21.361], [7.682, 2.706, 22.889], [9.13, 6.209, 21.374], [1.292, 4.458, 22.467], [2.857, 9.817, 16.449], [5.294, 0.948, 20.883], [9.266, 2.751, 19.312], [5.244, 6.197, 22.839], [2.836, 6.603, 17.626], [9.047, 7.359, 17.381], [10.499, 7.858, 18.695], [4.639, 1.374, 14.638], [5.24, 2.704, 22.836], [4.59, 9.911, 15.143], [6.217, 4.565, 16.469], [1.297, 7.959, 22.477], [1.292, 0.958, 22.472], [6.675, 6.222, 18.697], [3.881, 9.705, 21.366], [7.687, 6.202, 22.898], [9.125, 2.709, 21.364], [4.012, 1.038, 17.153], [10.497, 9.717, 22.858], [3.876, 2.705, 21.36], [4.133, 6.336, 19.171], [1.189, 2.768, 18.49], [9.782, 9.701, 19.102], [5.319, 0.913, 18.785], [2.68, 6.009, 15.684], [6.537, 4.453, 22.466], [0.005, 4.309, 18.833], [9.134, 9.709, 21.378], [2.766, 7.957, 21.082], [5.468, 4.482, 18.628], [9.516, 4.317, 17.006], [9.29, 6.106, 19.337], [3.866, 3.366, 14.591], [1.584, 6.194, 14.591], [8.041, 7.678, 16.302], [4.819, 7.726, 12.514], [8.516, 8.095, 12.261], [9.563, 3.564, 13.264], [2.072, 6.303, 11.281], [6.223, 9.04, 13.117], [0.313, 5.358, 14.766], [2.527, 1.118, 14.913], [1.232, 3.013, 11.356], [2.043, 2.76, 13.804], [8.149, 6.463, 18.378], [8.975, 3.471, 14.722], [1.831, 7.01, 13.269], [6.722, 8.231, 16.916], [9.9, 1.086, 11.816], [1.352, 1.5, 15.846], [2.973, 2.67, 17.795], [7.96, 6.375, 13.211], [1.214, 0.544, 17.043], [8.958, 1.445, 17.05], [1.0, 4.556, 11.084], [1.992, 9.054, 14.787]]}, "structure_after_r2SCAN": {"cell_angstrom": [10.5, 10.5, 28.0], "elements": "O Si O O O O O O Si Si O O O Si O O O Si O O Si O O O Si Si O Si Si Si Si O O O O O O Si Si O Si O Si O O O O O Si Si O O O Si O O O Si O O Si O Si O O Si Si O O O O O Hf O O O Hf O O O O O O O O O Hf O Hf O O O O O O O Hf O O O O O Hf O Hf O O O Hf O Hf Hf Hf O O O Hf O Hf Hf O O O Hf Hf O Hf O Hf O O Hf O O O Hf O Hf Hf Hf O Hf O O O Be Be Mg O Be Mg O O O Be Mg Be O O O Mg Be Mg Mg O O O O", "tags": "110000110001111101010001101100011000100010010101110001001001010101101000212111222211222212122122111221111212222212121111211221222122111112122111111111111111111111111111", "positions_angstrom": [[1.092, 3.326, 15.47], [0.865, 1.038, 9.182], [7.84, 9.416, 5.568], [8.157, 5.403, 7.357], [1.144, 0.239, 5.814], [3.814, 4.537, 5.555], [6.787, 9.057, 10.471], [6.673, 0.899, 9.606], [5.002, 1.686, 6.09], [2.759, 5.348, 6.517], [5.724, 2.92, 5.344], [4.898, 1.622, 12.646], [4.397, 9.824, 9.789], [2.943, 9.382, 10.413], [6.476, 6.452, 12.088], [2.396, 7.942, 10.123], [7.448, 3.324, 8.865], [10.064, 5.268, 11.055], [1.737, 1.59, 7.936], [3.185, 9.35, 12.134], [8.158, 5.497, 5.729], [0.932, 2.723, 5.616], [3.029, 6.828, 5.936], [9.271, 5.086, 9.674], [10.038, 8.316, 11.592], [9.995, 9.21, 8.62], [9.779, 8.792, 10.112], [10.396, 4.439, 15.44], [6.322, 9.556, 6.134], [4.019, 7.942, 6.552], [8.679, 4.283, 8.407], [5.473, 5.535, 9.791], [10.542, 6.802, 11.402], [1.177, 5.092, 6.416], [6.14, 9.698, 7.751], [0.122, 8.522, 5.571], [0.539, 9.306, 12.43], [4.744, 5.787, 8.414], [5.435, 4.437, 5.798], [9.903, 0.354, 8.669], [5.357, 5.544, 11.416], [5.652, 0.36, 5.473], [0.051, 3.935, 6.194], [9.108, 4.861, 12.3], [9.838, 3.474, 7.589], [4.919, 2.684, 10.025], [8.956, 8.503, 7.607], [1.849, 10.542, 10.05], [1.986, 8.868, 13.191], [6.148, 2.307, 9.018], [4.578, 7.365, 7.988], [5.369, 8.294, 5.72], [9.338, 4.465, 5.24], [7.463, 9.453, 11.938], [8.583, 6.984, 5.329], [2.973, 9.179, 6.461], [0.446, 2.101, 10.32], [1.333, 9.26, 6.418], [5.412, 1.902, 7.635], [2.829, 2.931, 11.77], [9.041, 8.372, 5.985], [8.372, 0.249, 12.006], [1.845, 1.586, 6.317], [3.973, 6.279, 11.745], [5.596, 4.886, 7.361], [4.456, 2.765, 11.595], [5.975, 9.953, 9.363], [3.397, 1.702, 5.907], [0.299, 2.764, 12.746], [3.217, 5.222, 8.1], [0.969, 8.95, 7.975], [6.674, 5.241, 5.1], [6.797, 8.447, 22.298], [4.432, 3.223, 19.12], [10.753, 6.708, 22.671], [7.799, 7.621, 14.789], [5.95, 8.637, 15.06], [6.823, 10.407, 18.72], [2.695, 10.204, 22.718], [5.5, 10.196, 22.667], [3.013, 4.949, 20.894], [0.294, 4.96, 20.708], [4.317, 10.183, 19.011], [5.335, 4.07, 12.061], [2.695, 6.699, 22.712], [8.269, 1.45, 20.907], [6.795, 1.448, 22.294], [7.941, 10.201, 22.724], [7.808, 3.201, 16.366], [0.3, 1.451, 20.711], [4.422, 8.488, 16.851], [10.745, 3.212, 22.662], [3.019, 1.449, 20.903], [1.422, 6.471, 18.462], [5.55, 8.441, 20.709], [8.272, 8.454, 20.913], [10.466, 1.582, 18.37], [5.004, 7.058, 14.365], [6.621, 2.142, 15.28], [5.543, 4.946, 20.701], [2.689, 3.204, 22.713], [4.024, 5.002, 17.26], [5.803, 8.702, 18.519], [6.767, 3.145, 18.14], [4.636, 5.302, 15.301], [0.302, 8.465, 20.718], [1.89, 8.789, 17.486], [8.266, 4.955, 20.901], [4.133, 6.698, 21.184], [7.936, 3.201, 22.713], [9.384, 6.704, 21.197], [1.546, 4.953, 22.291], [3.009, 10.215, 16.316], [5.548, 1.443, 20.706], [9.499, 3.249, 19.149], [5.498, 6.692, 22.663], [3.051, 7.021, 17.492], [9.273, 7.855, 17.179], [10.707, 8.34, 18.522], [4.804, 1.715, 14.638], [5.494, 3.199, 22.66], [4.713, 10.251, 15.019], [6.374, 4.914, 16.266], [1.551, 8.454, 22.301], [1.546, 1.453, 22.296], [6.916, 6.687, 18.443], [4.135, 10.2, 21.19], [7.941, 6.697, 22.722], [9.379, 3.204, 21.188], [4.253, 1.52, 16.937], [10.751, 10.212, 22.682], [4.13, 3.2, 21.183], [4.384, 6.802, 19.017], [1.416, 3.264, 18.316], [9.996, 10.172, 18.963], [5.558, 1.387, 18.618], [2.767, 6.306, 15.605], [6.791, 4.948, 22.289], [0.234, 4.794, 18.664], [9.388, 10.204, 21.202], [3.02, 8.452, 20.906], [5.71, 4.944, 18.472], [9.694, 4.769, 16.868], [9.507, 6.598, 19.155], [3.955, 3.663, 14.513], [1.697, 6.483, 14.51], [8.204, 8.134, 16.146], [4.889, 7.862, 12.46], [8.574, 8.203, 12.256], [9.636, 3.702, 13.179], [2.139, 6.412, 11.259], [6.282, 9.216, 13.031], [0.407, 5.683, 14.581], [2.633, 1.406, 14.841], [1.279, 3.112, 11.281], [2.155, 2.984, 13.698], [8.398, 6.927, 18.158], [9.098, 3.779, 14.645], [1.967, 7.254, 13.195], [6.952, 8.833, 16.756], [10.014, 1.154, 11.85], [1.499, 1.868, 15.774], [3.197, 3.125, 17.635], [8.026, 6.494, 13.217], [1.426, 0.959, 17.001], [9.18, 1.88, 16.923], [1.053, 4.656, 11.007], [2.093, 9.346, 14.703]]}, "run_times": ["melt and quench of 2 cells with the learned potential PET-MAD, 64 runs (168 atoms): 2,767 to 6,503 s each on 4 vCPUs (AMD EPYC, Intel Xeon).", "r²SCAN relaxation, 128 runs (168 atoms): 121 to 727 s each on 16 vCPUs (AMD EPYC, Intel Xeon).", "HSE06 single point, 4 runs (168 atoms): 395 to 955 s each on 16 vCPUs (AMD EPYC, Intel Xeon)."]}